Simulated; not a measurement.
{"formula": "HfZr3C2", "space_group": "P-3m1", "property": "Bader charges", "method": {"name": "r²SCAN, with Bader's analysis of the density", "program": "our DFT code", "known_error": "In our tests on over 100 crystals, our DFT code's and VASP's mean charges of an element differed by 0.01 e in the median, and by about 0.3 e at most, in perchlorates, where our DFT code's match a calculation with all the electrons."}, "notes": ["A Bader charge is not an oxidation state: in a salt it's usually smaller, and in an alloy it also counts how the atoms share the space.", "Our own script averages the atoms' charges, and gives any maximum of the density on a bond between two like atoms of a non-metal or metalloid to those atoms.", "Electrons between the atoms, as in an electride, count as an atom's unless the density has a maximum there.", "The values leave out spin–orbit coupling."], "caution": "The crystal's structure or ground state is in some doubt; see the notes after the results.", "structure": {"cell": {"a": 6.62, "c": 5.421}, "sites": [["Hf", "2d", "1/3", "2/3", 0.2266], ["Zr", "6i", 0.1665, 0.8335, 0.7638], ["C", "1a", 0, 0, 0], ["C", "3e", 0.5, 0, 0]], "relaxed_in": "r²SCAN", "starting_structure": "a calculated one from the Alexandria database"}, "values": {"mean_charges_e": {"Hf": 0.89, "Zr": 1.19, "C": -2.23}, "mean_basin_volumes_Å3": {"Hf": 20.4, "Zr": 17.8, "C": 14.6}}, "ground_state": {"method": "r²SCAN", "program": "our DFT code", "energy_above_hull_meV_per_atom": 53, "magnetic_order": "antiferromagnetic"}, "notes_on_the_results": {"notes": ["The remaining notes are on the crystal's structure and ground state.", "Only some starts reach its moments, and DFT often gives such a metal moments that the real one lacks, so this one's may not be real."]}, "run_times": {"this_property": ["Our DFT code, r²SCAN single point with Bader charges, 2 runs (12 atoms, 576 k-points, spin-polarised): 88 s to 2.0 min each on 16 vCPUs (AMD EPYC)."]}}